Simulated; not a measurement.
{"formula": "Rb3K2TlF6", "space_group": "C2/m", "property": "spin–orbit splittings at the band edges", "method": {"name": "r²SCAN with spin–orbit coupling", "program": "dft", "known_error": "In our tests on 11 semiconductors with no atom heavier than tellurium, r²SCAN's split-off energies were typically 5% under the measured ones (in Carrier and Wei, arXiv:cond-mat/0403409), while its gaps are usually too narrow, and its spin splittings have had only one test against measurement (Sakano et al., arXiv:1205.3005)."}, "notes": ["The bands, and so the gap, were made self-consistent with spin–orbit coupling, with no atom moved.", "The crystal has an inversion, which with time reversal keeps every level twofold, so no band's spins are split.", "Coordinates of k are in the reciprocal axes of the conventional cell.", "The remaining notes are on the crystal's structure and ground state.", "Without spin–orbit coupling, the gap in r²SCAN of a halide of Tl or Pb is typically about 10% too narrow.", "With spin–orbit coupling a gap in r²SCAN is usually too narrow, so it needn't be nearer the real one than the gap without."], "values": {"r²SCAN_gap_without_the_coupling_eV": 4.69, "r²SCAN_gap_with_the_coupling_eV": 4.39, "valence_top_at": "zone-boundary point k = (0.5, 0.5, −0.5)", "conduction_bottom_at": "zone-boundary point k = (0.5, 0.5, −0.5)", "valence_spin_splitting_meV": 0, "valence_spin_splitting_coefficient_α_eV_Å": 0, "conduction_spin_splitting_meV": 0, "conduction_spin_splitting_coefficient_α_eV_Å": 0}, "structure": {"cell": {"a": 17.004, "b": 3.9, "c": 7.824, "beta": 103.3}, "sites": [["Rb", "2a", 0, 0, 0], ["Rb", "4i", 0.3344, 0, 0.6675], ["K", "4i", 0.3323, 0, 0.1647], ["Tl", "2c", 0, 0, 0.5], ["F", "4i", 0.1672, 0, 0.5942], ["F", "4i", 0.17, 0, 0.0758], ["F", "4i", 0.4953, 0, 0.2473]], "relaxed_in": "r²SCAN", "starting_structure": "a calculated one from the Alexandria database"}, "ground_state": {"method": "r²SCAN", "program": "dft", "energy_above_hull_meV_per_atom": 13, "magnetic_order": "none"}, "notes_on_the_results": {"notes": ["Without the coupling, neither edge is a threefold level that lies clear of the other bands, so no split-off energy is given."]}, "run_times": {"this_property": ["r²SCAN+SOC single point with band energies (12 atoms, 36 k-points, with a search for the band edges over many further k-points): 9 s on 16 vCPUs (Intel Xeon)."]}}